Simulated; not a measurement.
{"formula": "Nb3Au2", "space_group": "I4/mmm", "property": "plasma frequency and Fermi velocity", "method": {"name": "r²SCAN", "program": "The DFT code and BoltzTraP2 26.3.1", "known_error": "In our tests on 28 metals, its plasma frequencies missed the measured ones by 13% in the median and were mostly too high, most of all in the magnets Fe and FeSn, at 1.7 and 2.6 times the measured."}, "notes": ["BoltzTraP2 interpolated the bands from 218 irreducible k-points. The sums over the Fermi surface are at 300 K, without spin–orbit coupling. The plasma frequency is Drude's, unscreened. All electrons are taken to have one mean free path λ, which isn't calculated. Correlations that make electrons heavier are left out.", "The remaining notes are on the crystal's structure and ground state.", "A crystal with this formula and space group has been made, but this one began from another, predicted structure, and needn't have the same arrangement of atoms."], "values": {"plasma_frequency_eV": 5.72, "rms_fermi_velocity_1e5_m_per_s": 6.3, "resistivity_times_mean_free_path_1e-16_ohm_m2": 10.3, "lowest_plasma_frequency_eV": 4.22, "highest_plasma_frequency_eV": 6.35, "resistivity_times_mean_free_path_along_best_axis_1e-16_ohm_m2": 8.07, "resistivity_times_mean_free_path_along_worst_axis_1e-16_ohm_m2": 22.4}, "structure": {"cell": {"a": 2.826, "c": 21.951}, "sites": [["Nb", "2a", 0, 0, 0], ["Nb", "4e", 0, 0, 0.1979], ["Au", "4e", 0, 0, 0.402]], "relaxed_in": "r²SCAN", "starting_structure": "a calculated one from the Alexandria database"}, "ground_state": {"method": "r²SCAN", "program": "dft", "energy_above_hull_meV_per_atom": 57, "magnetic_order": "none"}, "notes_on_the_results": {"notes": ["The plasma frequency is 6.35 eV in the ab plane and 4.22 along c, with a root mean square of 5.72. On their own k-mesh, these sums have 0.55 states per eV and atom at the Fermi level.", "The resistivity times λ is 8.07 × 10⁻¹⁶ Ω m² in the ab plane and 22.4 along c, with a harmonic mean of 10.3.", "The remaining notes are on the crystal's structure and ground state.", "The crystal lies 57 meV per atom above another structure of this formula, a measured one (COD 1510447) in space group I4/mmm too but with its atoms arranged differently."]}, "run_times": {"this_property": ["r²SCAN single point with band energies, 3 runs (5 atoms, 484 k-points): from 10 s (bands at 106 k-points) to 19 s (bands at 320 k-points) on 4 vCPUs (AMD EPYC), summing to 43 s.", "BoltzTraP2, band interpolation and Boltzmann transport, 2 runs (5 atoms, 5 bands): 16 s (218 irreducible k-points) and 18 s (106 irreducible k-points) on 4 vCPUs (AMD EPYC).", "Together these used 5.1 vCPU-minutes."]}}